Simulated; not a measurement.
{"formula": "LiPF6", "space_group": "R-3", "property": "Bader charges", "method": {"name": "r²SCAN, with Bader's analysis of the density", "program": "our DFT code", "known_error": "In our tests on over 100 crystals, our DFT code's and VASP's mean charges of an element differed by 0.01 e in the median, and by about 0.3 e at most, in perchlorates, where our DFT code's match a calculation with all the electrons."}, "notes": ["A Bader charge is not an oxidation state: in a salt it's usually smaller, and in an alloy it also counts how the atoms share the space.", "Our own script averages the atoms' charges, and gives any maximum of the density on a bond between two like atoms of a non-metal or metalloid to those atoms.", "The remaining notes are on the crystal's structure and ground state.", "The gap of a halide in r²SCAN is typically 25 to 35% too narrow, by our tests."], "values": {"mean_charges_e": {"Li": 0.94, "P": 4.01, "F": -0.82}, "mean_basin_volumes_Å3": {"Li": 3.0, "P": 2.1, "F": 13.4}}, "structure": {"cell": {"a": 4.843, "c": 12.631}, "sites": [["Li", "3a", 0, 0, 0], ["P", "3b", 0, 0, 0.5], ["F", "18f", 0.0418, 0.4189, 0.2405]], "relaxed_in": "r²SCAN", "starting_structure": "a calculated one from the Materials Project"}, "ground_state": {"method": "r²SCAN", "program": "our DFT code", "energy_above_hull_meV_per_atom": 0, "magnetic_order": "none"}, "run_times": {"this_property": ["Our DFT code, r²SCAN single point with Bader charges (8 atoms, 448 k-points): 11 s on 4 vCPUs (AMD EPYC)."]}}